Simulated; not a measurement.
{"formula": "CaHg2CdF8", "space_group": "I-4m2", "property": "relaxed structure and formation energy", "method": {"name": "r²SCAN", "program": "our DFT code", "known_error": "On oxides and halides in our tests, it missed measured formation enthalpies by 0.07 eV per atom and volumes by 1% on average. Its competing phases and elements may have used any of our builds. Put on one zero, their energies agreed within 0.13 meV per atom in nine of ten, but about one magnetic run in fifty ended in another state."}, "notes": ["A learned potential took the relaxation's first steps, and DFT finished it. No distortion of lower symmetry was looked for, except any that an order of spins or orbitals brings, so the crystal may be unstable against one.", "The values with spin–orbit coupling rest on a further run, with no atom moved. All the others leave it out. In our tests on six compounds, our DFT code and VASP differed by 0.01 eV per atom on average in the coupling's effect on the formation energy.", "The hull is built from a list of measured and predicted phases of these elements, in the same method. Most of those were relaxed by a learned potential and then loosely by DFT, which in a few left the potential's cell as it was.", "A label such as Hg1 counts that element's sites, in the structure's order.", "Our list of phases has no other structure of this formula, so none was compared.", "The gap of a halide in r²SCAN is typically 25 to 35% too narrow, by our tests.", "With spin–orbit coupling a gap in r²SCAN is usually too narrow, so it needn't be nearer the real one than the gap without."], "values": {"formation_energy_eV_per_atom": -2.49, "energy_above_hull_meV_per_atom": 2, "cohesive_energy_eV_per_atom": 3.42, "band_gap_eV": 2.69, "gap_is_direct": true, "least_direct_gap_eV": 2.69, "density_g_per_cm3": 7.1, "volume_Å3_per_atom": 13.74, "magnetic_order": "none", "formation_energy_with_spin_orbit_eV_per_atom": -2.478, "band_gap_with_spin_orbit_eV": 2.53, "least_direct_gap_with_spin_orbit_eV": 2.53, "dimensions_of_bonding": 3, "is_polar": false, "nearest_neighbours_Å": {"Cd–F": 2.35, "Ca–F": 2.36, "Hg–F": 2.4}, "neighbours": {"Ca": "8 F at 2.36 Å [CaF₈ cube]", "Hg1": "8 F at 2.40 Å [HgF₈ cube]", "Hg2": "8 F at 2.40 Å [HgF₈ cube]", "Cd": "8 F at 2.35 Å [CdF₈ cube]", "F": "1 Cd at 2.35 Å, 1 Ca at 2.36 Å and 2 Hg at 2.40 Å"}, "shortest_distances_of_other_pairs_Å": {"Ca–Hg": 3.88, "Ca–Cd": 3.88, "Hg–Hg": 3.88, "Hg–Cd": 3.88}, "lowest_mixture_of_other_formulas": [{"formula": "HgF2", "space_group": "Fm-3m", "share_of_atoms": 0.5, "formation_energy_eV_per_atom": -1.614, "structure_is_from": "the Materials Project"}, {"formula": "CaF2", "space_group": "Fm-3m", "share_of_atoms": 0.25, "formation_energy_eV_per_atom": -4.245, "structure_is_from": "the Materials Project"}, {"formula": "CdF2", "space_group": "Fm-3m", "share_of_atoms": 0.25, "formation_energy_eV_per_atom": -2.495, "structure_is_from": "the Materials Project"}], "energy_above_that_mixture_meV_per_atom": 2}, "structure": {"cell": {"a": 5.488, "c": 10.953}, "sites": [["Ca", "2a", 0, 0, 0], ["Hg", "2b", 0, 0, 0.5], ["Hg", "2c", 0, 0.5, 0.25], ["Cd", "2d", 0, 0.5, 0.75], ["F", "16j", 0.2424, 0.2507, 0.8747]], "relaxed_in": "r²SCAN", "before_relaxation": {"source": "a calculated one from the Alexandria database", "space_group": "I-4m2", "cell": {"a": 5.58, "c": 11.141}, "sites": [["Ca", "2a", 0, 0, 0], ["Hg", "2b", 0, 0, 0.5], ["Hg", "2c", 0, 0.5, 0.25], ["Cd", "2d", 0, 0.5, 0.75], ["F", "16j", 0.242, 0.2499, 0.8751]]}}, "notes_on_the_results": {"notes": ["Through its 8 F, Ca shares edges with 8 Hg and 4 Cd. Through its 8 F, each Hg shares edges with 4 Ca, 4 Hg and 4 Cd. Through its 8 F, Cd shares edges with 4 Ca and 8 Hg.", "The formation energy is relative to fcc Ca, solid Hg, hcp Cd and F₂ molecules.", "No moments survive from a start with parallel spins.", "The band gap is direct, at Γ."]}, "run_times": {"relaxation_and_ground_state": ["The learned potential PET-MAD, first guess at the structure, which DFT may not use (12 atoms): 13 s on 4 vCPUs (AMD EPYC).", "Our DFT code, r²SCAN single point, 2 runs (12 atoms): 11 s (36 k-points) and 15 s (75 k-points, spin-polarised) on 4 vCPUs (Intel Xeon).", "Our DFT code, r²SCAN relaxation (12 atoms, 75 k-points, 5 steps): 14 s on 4 vCPUs (Intel Xeon).", "Our DFT code, r²SCAN relaxation (12 atoms, 245 k-points, 2 steps): 12 s on 16 vCPUs (Intel Xeon).", "Our DFT code, r²SCAN single point with band energies, 2 runs (12 atoms, 75 k-points): 15 s (bands at 3 k-points) and 35 s (bands at 61 k-points) on 4 vCPUs (Intel Xeon).", "Our DFT code, r²SCAN+SOC single point with band energies (12 atoms, 36 k-points, bands at 8 k-points): 41 s on 4 vCPUs (Intel Xeon).", "Our DFT code, r²SCAN+SOC single point with band energies (12 atoms, 36 k-points, with a search for the band edges over many further k-points): 14 s on 16 vCPUs (Intel Xeon).", "Together these used 17 vCPU-minutes."]}}